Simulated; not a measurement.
{"formula": "Y2SnSe4", "space_group": "C2/m", "property": "electric field gradients and quadrupole couplings", "method": {"name": "r²SCAN+rVV10", "program": "dft", "known_error": "In our tests on 74 crystals, 83 quadrupole couplings of various elements lay typically 10% from the measured ones, and within 25% four times in five, though small ones can be far off."}, "notes": ["The gradients are for atoms at rest. Vzz is the tensor's principal value of largest size. A site's number counts its element's sites in the structure's order.", "Spin–orbit coupling is left out, which can move the gradients at and beside Sn. In our tests it moved some heavy elements' by next to nothing, and Bi's in Bi₂Se₃ by over half."], "caution": "The crystal's structure or ground state is in some doubt; see the notes after the results.", "values": {"sites": {"Y": {"Vzz_1e21_V_per_m2": 1.79, "asymmetry": 0.65}, "Sn": {"Vzz_1e21_V_per_m2": -3.79, "asymmetry": 0.04}, "Se1": {"Vzz_1e21_V_per_m2": 7.94, "asymmetry": 0.69, "Vzz_axis": "towards a neighbouring Sn"}, "Se2": {"Vzz_1e21_V_per_m2": -9.77, "asymmetry": 0.03, "Vzz_axis": "at 42° to its shortest bond (to Y)"}}}, "structure": {"cell": {"a": 15.382, "b": 4.127, "c": 7.139, "beta": 115.51}, "sites": [["Y", "4i", 0.2691, 0, 0.2793], ["Sn", "2a", 0, 0, 0], ["Se", "4i", 0.1291, 0, 0.4522], ["Se", "4i", 0.3577, 0, 0.0036]], "relaxed_in": "r²SCAN+rVV10", "starting_structure": "a calculated one from the Alexandria database"}, "ground_state": {"method": "r²SCAN+rVV10", "program": "dft", "energy_above_hull_meV_per_atom": 70, "magnetic_order": "none"}, "notes_on_the_results": {"notes": ["By Löwdin's projections, Se1's p orbital along the axis of Vzz holds 1.49 electrons, and the two across it 1.61 each on average; Se2's p orbital along the axis of Vzz holds 1.66 electrons, and the two across it 1.53 each on average. These counts move charge from anions to cations, so they compare only between sites with like neighbours, and to about 0.03 electron. In our tests an imbalance of under 0.2 electron followed the gradient poorly.", "The remaining notes are on the crystal's structure and ground state.", "At its size, the gap in r²SCAN+rVV10 is typically 20 to 40% too narrow, by our tests, and can be under half the real one."]}, "run_times": {"this_property": ["r²SCAN+rVV10 single point with electric field gradients (7 atoms, 192 k-points): 25 s on 4 vCPUs (AMD EPYC).", "r²SCAN+rVV10 single point (7 atoms, 192 k-points): 32 s on 4 vCPUs (AMD EPYC).", "Together these used 3.8 vCPU-minutes."]}}